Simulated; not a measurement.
{"formula": "CuSeO3", "space_group": "P2_1/c", "property": "altermagnetism and spin splitting", "method": {"name": "r²SCAN+U (U = 3 eV on Cu)", "program": "dft", "known_error": "Its classing of a given order agreed with a second analysis for all 137 antiferromagnets in our tests, so it is as sure as the calculated order and structure."}, "notes": ["In the calculated order, spins are opposed in all of the Cu2–Cu2 pairs at 3.04 Å and in none of the Cu1–Cu2 pairs at 3.18 Å. An element's sites are numbered as they come in the structure. The real crystal's pattern can be another.", "The remaining notes are on the crystal's structure and ground state.", "In our tests on ten oxides and oxychlorides of divalent Cu, the gap in r²SCAN with a U missed measured ones by 0.4 eV on average, and was from 1.0 too narrow to 0.4 too wide.", "r²SCAN+U can choose the wrong magnetic order, or give one to a crystal that really has none."], "values": {"is_altermagnet": false, "largest_spin_moment_within_a_sphere_μB": 0.73, "best_other_order_less_best_altermagnet_meV_per_magnetic_atom": -1.4}, "measured": ["Measured: ordered moment 0.73 μB (for Cu, the larger of two copper sites' moments, at 1.5 K, by neutron diffraction, on a powder and a single crystal).", "Measured: ordered moment 0.73 μB (monoclinic, for Cu, 1.5 K, neutron diffraction).", "Measured: ordered moment 0.46 μB (monoclinic, for Cu, 1.5 K, neutron diffraction)."], "structure": {"cell": {"a": 7.72, "b": 8.284, "c": 10.599, "beta": 127.28}, "sites": [["Cu", "4e", 0.0545, 0.2051, 0.0283], ["Cu", "4e", 0.2982, 0.1004, 0.8842], ["Se", "4e", 0.1462, 0.0305, 0.3297], ["Se", "4e", 0.4068, 0.6359, 0.2088], ["O", "4e", 0.0285, 0.565, 0.3693], ["O", "4e", 0.0387, 0.0623, 0.6573], ["O", "4e", 0.1616, 0.2186, 0.4102], ["O", "4e", 0.2516, 0.6988, 0.6599], ["O", "4e", 0.3526, 0.2204, 0.2307], ["O", "4e", 0.4597, 0.5823, 0.3877]], "relaxed_in": "r²SCAN+U (U = 3 eV on Cu)", "starting_structure": "a measured one from the Crystallography Open Database"}, "ground_state": {"method": "r²SCAN+U", "program": "dft", "energy_above_hull_meV_per_atom": 0, "magnetic_order": "antiferromagnetic"}, "notes_on_the_results": {"notes": ["It isn't an altermagnet, since a translation takes one spin's atoms to the other's, which makes the two spins' bands the same at every k-point. Of the orders that were searched, the best altermagnet lies 1.4 meV per Cu higher. That compares the best order of each sort on the structure and k-points of the search's rougher runs, and so leaves out what each gains by relaxing."]}}